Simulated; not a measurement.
{"formula": "Fe19GaN5", "space_group": "P4/m", "property": "Bader charges", "method": {"name": "r²SCAN, with Bader's analysis of the density", "program": "our DFT code", "known_error": "In our tests on over 100 crystals, our DFT code's and VASP's mean charges of an element differed by 0.01 e in the median, and by about 0.3 e at most, in perchlorates, where our DFT code's match a calculation with all the electrons."}, "notes": ["Sites are numbered by element in the order of the structure's list, and are given only where an element's atoms differ by 0.05 e or more.", "A Bader charge is not an oxidation state: in a salt it's usually smaller, and in an alloy it also counts how the atoms share the space.", "Our own script averages the atoms' charges, and gives any maximum of the density on a bond between two like atoms of a non-metal or metalloid to those atoms.", "Electrons between the atoms, as in an electride, count as an atom's unless the density has a maximum there.", "The remaining notes are on the crystal's structure and ground state.", "r²SCAN can give a metal moments that are too large, or that the real one lacks, and can choose the wrong order."], "structure": {"cell": {"a": 8.48, "c": 3.802}, "sites": [["Fe", "1a", 0, 0, 0], ["Fe", "2f", 0, 0.5, 0.5], ["Fe", "4j", 0.0978, 0.3008, 0], ["Fe", "4j", 0.2005, 0.6006, 0], ["Fe", "4k", 0.1024, 0.8011, 0.5], ["Fe", "4k", 0.2998, 0.4, 0.5], ["Ga", "1c", 0.5, 0.5, 0], ["N", "1b", 0, 0, 0.5], ["N", "4k", 0.1999, 0.6, 0.5]], "relaxed_in": "r²SCAN", "starting_structure": "a calculated one from the Alexandria database"}, "values": {"mean_charges_e": {"Fe": 0.41, "Ga": -0.06, "N": -1.55}, "charges_of_unlike_sites_e": {"Fe1": 0.47, "Fe2": 0.49, "Fe3": 0.14, "Fe4": 0.49, "Fe5": 0.48, "Fe6": 0.48}, "mean_basin_volumes_Å3": {"Fe": 11.4, "Ga": 14.5, "N": 8.3}}, "ground_state": {"method": "r²SCAN", "program": "our DFT code", "energy_above_hull_meV_per_atom": 58, "magnetic_order": "ferromagnetic"}, "run_times": {"this_property": ["Our DFT code, r²SCAN single point with Bader charges (25 atoms, 324 k-points, spin-polarised): 2.5 min on 16 vCPUs (Intel Xeon)."]}}